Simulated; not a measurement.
{"formula": "C9H12N4O3", "space_group": "P-1", "property": "orbital make-up of the electronic states", "method": {"name": "r²SCAN+rVV10, with Löwdin's projections of the states", "program": "our DFT code", "known_error": "In our tests on 61 crystals, our DFT code and VASP agreed within 0.05 eV on a centre and 1 point on a share nine times in ten, but another choice of orbitals often changes a share by 10 to 60% of itself, and typically moves a centre by 0.1 eV, or by 0.3 for an early metal's d and 0.7 for a metal's p."}, "notes": ["Our DFT code projects the states on free atoms' orbitals, made orthogonal by Löwdin's method, and our own script averages over energy, so counts and shares are approximate.", "A shell's centre is the mean energy of the middle 80% of its filled states, over all its element's atoms, and its marks are the means around their 10% and 90% points. Its count includes its share of the bonds, so a formally empty shell has one too.", "Energies are from the valence-band top, and states are counted down to −12 eV. A shell may have gaps between its marks, so its centre is a mean and needn't be a level. Weight in a distant band can pull a mark far out, and the centre too.", "The shares of the highest filled and the lowest empty state are means over any states that are degenerate with them. Those within 0.3 eV can differ, since a flatter band nearby can outweigh that state.", "The rest of the states lies in shells that aren't named, such as most elements' outer s, or in no orbital, as between the atoms.", "The remaining notes are on the crystal's structure and ground state.", "In a crystal of molecules, the gap in r²SCAN+rVV10 was typically 35 to 45% narrower than by G₀W₀ in our tests."], "caution": "Some of these results are doubtful; see the notes after them.", "structure": {"cell": {"a": 6.962, "b": 7.342, "c": 9.767, "alpha": 84.6, "beta": 90.12, "gamma": 80.4}, "sites": [["C", "2i", 0.0761, 0.1239, 0.2568], ["C", "2i", 0.1272, 0.7948, 0.5784], ["C", "2i", 0.1685, 0.3725, 0.8337], ["C", "2i", 0.2089, 0.91, 0.6537], ["C", "2i", 0.2245, 0.245, 0.0418], ["C", "2i", 0.2301, 0.5015, 0.9077], ["C", "2i", 0.2514, 0.108, 0.1673], ["C", "2i", 0.3085, 0.908, 0.1307], ["C", "2i", 0.3744, 0.7735, 0.2573], ["H", "2i", 0.1053, 0.0478, 0.8317], ["H", "2i", 0.156, 0.2923, 0.4074], ["H", "2i", 0.1319, 0.3828, 0.7255], ["H", "2i", 0.1798, 0.7246, 0.4908], ["H", "2i", 0.1891, 0.8624, 0.0779], ["H", "2i", 0.2571, 0.6399, 0.8782], ["H", "2i", 0.3034, 0.4869, 0.1213], ["H", "2i", 0.3423, 0.9663, 0.6413], ["H", "2i", 0.3689, 0.1409, 0.2303], ["H", "2i", 0.3577, 0.4657, 0.4022], ["H", "2i", 0.4113, 0.3118, 0.5327], ["H", "2i", 0.4311, 0.8997, 0.0604], ["O", "2i", 0.3041, 0.3887, 0.4759], ["O", "2i", 0.3556, 0.606, 0.2525], ["O", "2i", 0.4439, 0.8376, 0.3572], ["N", "2i", 0.0488, 0.224, 0.3641], ["N", "2i", 0.0798, 0.9582, 0.7562], ["N", "2i", 0.1652, 0.2127, 0.9185], ["N", "2i", 0.2652, 0.4189, 0.039]], "relaxed_in": "r²SCAN+rVV10", "starting_structure": "a measured one from the Crystallography Open Database"}, "values": {"filled_shells": {"C 2p": {"electrons_per_atom": 2.6, "centre_eV": -5.19, "lower_mark_eV": -9.3, "upper_mark_eV": -0.7}, "H 1s": {"electrons_per_atom": 0.6, "centre_eV": -6.63, "lower_mark_eV": -10.3, "upper_mark_eV": -3.8}, "O 2p": {"electrons_per_atom": 4.8, "centre_eV": -3.2, "lower_mark_eV": -7.5, "upper_mark_eV": -0.8}, "N 2p": {"electrons_per_atom": 3.6, "centre_eV": -5.57, "lower_mark_eV": -10.6, "upper_mark_eV": -1.9}}, "shares_within_0.3_eV_of_the_valence_band_top_percent": {"C 2p": 87, "N 2p": 7, "O 2p": 5, "the rest": 1}, "shares_within_0.3_eV_of_the_conduction_band_bottom_percent": {"C 2p": 50, "N 2p": 38, "H 1s": 3, "O 2p": 1, "the rest": 8}, "shares_of_the_highest_filled_state_percent": {"C 2p": 87, "N 2p": 7, "O 2p": 5, "the rest": 1}, "shares_of_the_lowest_empty_state_percent": {"C 2p": 50, "N 2p": 39, "H 1s": 3, "O 2p": 1, "the rest": 7}}, "ground_state": {"method": "r²SCAN+rVV10", "program": "our DFT code", "energy_above_hull_meV_per_atom": 155, "magnetic_order": "none"}, "notes_on_the_results": {"notes": ["What a shell has below the lowest energy that is counted, as in the 2s bands of N, O and F, is left out, so its count can be short. That limit may run through a band here, so the marks and centres of H 1s and N 2p may depend on it."]}, "run_times": {"this_property": ["Our DFT code, r²SCAN+rVV10 single point with density of states (56 atoms, 48 k-points, 384-point k-mesh for the density of states): 1.7 min on 16 vCPUs (AMD EPYC)."]}}